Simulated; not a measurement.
{"formula": "Y3Pt4Ge2", "space_group": "C2/m", "property": "relaxed structure and formation energy", "method": {"name": "r²SCAN", "program": "our DFT code", "known_error": "On alloys and other crystals with few anions or none in our tests, it missed measured formation enthalpies by 0.05 eV per atom and volumes by 1.5% on average. Its competing phases and elements may have used any of our builds. Put on one zero, their energies agreed within 0.13 meV per atom in nine of ten, but about one magnetic run in fifty ended in another state."}, "notes": ["A learned potential took the relaxation's first steps, and DFT finished it. No distortion of lower symmetry was looked for, except any that an order of spins or orbitals brings, so the crystal may be unstable against one.", "The values with spin–orbit coupling rest on a further run, with no atom moved. All the others leave it out. In our tests on six compounds, our DFT code and VASP differed by 0.01 eV per atom on average in the coupling's effect on the formation energy.", "The hull is built from a list of measured and predicted phases of these elements, in the same method. Most of those were relaxed by a learned potential and then loosely by DFT, which in a few left the potential's cell as it was.", "In our tests the cohesive energies of 22 transition metals missed by 0.4 eV per atom on average, and a compound carries its elements' errors in proportion.", "The states at the Fermi level are averaged over about 0.1 eV.", "A label such as Y1 counts that element's sites, in the structure's order.", "The formation energy is relative to hcp Y (ferromagnetic in r²SCAN, unlike the real metal; the moments lower that metal by about 40 meV per Y atom), fcc Pt and diamond Ge.", "Our list of phases has no other structure of this formula, so none was compared."], "structure": {"cell": {"a": 10.41, "b": 4.351, "c": 8.569, "beta": 113.32}, "sites": [["Y", "2a", 0, 0, 0], ["Y", "4i", 0.3601, 0, 0.3101], ["Pt", "4i", 0.0901, 0, 0.4107], ["Pt", "4i", 0.2806, 0, 0.9262], ["Ge", "4i", 0.3431, 0, 0.6757]], "relaxed_in": "r²SCAN", "before_relaxation": {"source": "a calculated one from the Alexandria database", "space_group": "C2/m", "cell": {"a": 10.444, "b": 4.381, "c": 8.653, "beta": 113.56}, "sites": [["Y", "2a", 0, 0, 0], ["Y", "4i", 0.36, 0, 0.3091], ["Pt", "4i", 0.0893, 0, 0.4111], ["Pt", "4i", 0.2809, 0, 0.9265], ["Ge", "4i", 0.3423, 0, 0.6758]]}}, "values": {"formation_energy_eV_per_atom": -1.198, "energy_above_hull_meV_per_atom": 31, "cohesive_energy_eV_per_atom": 5.96, "band_gap_eV": 0.0, "states_at_fermi_level_per_eV_per_atom": 0.43, "unenhanced_sommerfeld_coefficient_mJ_per_K2_per_mol_of_atoms": 1.01, "density_g_per_cm3": 11.11, "volume_Å3_per_atom": 19.8, "magnetic_order": "none", "formation_energy_with_spin_orbit_eV_per_atom": -1.178, "band_gap_with_spin_orbit_eV": 0.0, "states_at_fermi_level_with_spin_orbit_per_eV_per_atom": 0.42, "dimensions_of_bonding": 3, "is_polar": false, "nearest_neighbours_Å": {"Pt–Ge": 2.48, "Y–Pt": 2.94}, "neighbours": {"Y1": "8 Pt (4 at 3.03, 2 at 3.22 and 2 at 3.26 Å), 4 Ge at 3.40 Å and 2 Y at 3.64 Å", "Y2": "8 Pt at 2.94 to 3.25 Å, 4 Ge (1 at 3.04, 2 at 3.07 and 1 at 3.21 Å) and 2 Y at 3.40 and 3.64 Å", "Pt1": "3 Ge (2 at 2.48 and 1 at 2.71 Å), 1 Pt at 2.85 Å and 6 Y at 3.09 to 3.26 Å", "Pt2": "1 Ge at 2.48 Å, 2 Pt at 2.72 Å and 6 Y at 2.94 to 3.22 Å", "Ge": "4 Pt (3 at 2.48 and 1 at 2.71 Å) and 6 Y at 3.04 to 3.40 Å"}, "shortest_distances_of_other_pairs_Å": {"Ge–Ge": 3.6}, "lowest_mixture_of_other_formulas": [{"formula": "YPtGe", "space_group": "Pmmn", "share_of_atoms": 0.667, "formation_energy_eV_per_atom": -1.237, "structure_is_by_analogy": true}, {"formula": "YPt2", "space_group": "Cmcm", "share_of_atoms": 0.333, "formation_energy_eV_per_atom": -1.216, "structure_is_from": "our own calculations"}], "energy_above_that_mixture_meV_per_atom": 31}, "notes_on_the_results": {"notes": ["The YPt₂ in the mixture lies 45 meV per atom below a measured form, which is in space group Fd-3m (COD 2310882).", "The relaxed crystal is itself among the listed phases, one from Alexandria.", "No lower state came from starting with parallel spins."]}, "run_times": {"relaxation_and_ground_state": ["The learned potential PET-MAD, first guess at the structure, which DFT may not use (9 atoms): 11 s on 4 vCPUs (AMD EPYC).", "Our DFT code, r²SCAN single point, 2 runs (9 atoms): 9 s (192 k-points, light settings) and 10 s (64 k-points, spin-polarised) on 4 vCPUs (AMD EPYC).", "Our DFT code, r²SCAN single point, 3 runs (9 atoms): from 5 s (192 k-points, spin-polarised, light settings) to 11 s (576 k-points) on 16 vCPUs (AMD EPYC), summing to 23 s.", "Our DFT code, r²SCAN relaxation (9 atoms, 240 k-points, 5 steps): 12 s on 16 vCPUs (AMD EPYC).", "Our DFT code, r²SCAN single point with band energies (9 atoms, 240 k-points, bands at 377 k-points): 18 s on 16 vCPUs (AMD EPYC).", "Our DFT code, r²SCAN single point with density of states (9 atoms, 98 k-points, 784-point k-mesh for the density of states): 11 s on 16 vCPUs (AMD EPYC).", "Our DFT code, r²SCAN+SOC single point with density of states (9 atoms, 98 k-points, 784-point k-mesh for the density of states): 31 s on 16 vCPUs (AMD EPYC).", "Together these used 27 vCPU-minutes."]}}